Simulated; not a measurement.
{"what": "The least recoil energy that knocks S off a surface, as in sputtering and in the ion step of plasma atomic layer etching", "surface": "a monolayer of WS₂", "kick": "It's given to the S atom, 50° from the outward normal, towards one azimuth that was drawn at random from those with no atom straight ahead.", "series": "Other records change the material, its ending, the modifier, its coverage, the kicked atoms or the angle.", "method": "Born–Oppenheimer molecular dynamics in plane-wave PAW DFT, with r²SCAN in VASP, a cutoff of 400 eV and no dipole correction. It has Γ alone, Gaussian smearing of 0.08 eV, whose free energy it follows, and the PAW files S and W.", "search": "The kicked atoms are given one common velocity, and the rest start still, at 0 K. Velocity Verlet moves them on VASP's forces, with no thermostat and a time step that keeps each move under about 0.1 Å. As bonds stretch, the electrons are solved again from spin-polarised starts, and a lower state is taken. A trial near the threshold then goes back to about where that state became the lower. The energy that it still gains is added to the outward motion of the kicked atoms and their ligands. A trial ends once the leading atom has turned back, or has come clear, with whatever it carries, by 2.5 Å more than the covalent radii's sum and at least 4 Å, or by 0.8 Å less once it's over the whole slab and pulled by under 0.2 eV/Å. One that does neither in 1.6 ps or 700 steps, or that nears the slab's next image, counts as not leaving. One that is clear counts as leaving if it has energy to spare. That is its kinetic energy along the normal, less the binding that remains and the numerical drift of the total energy, of which a hot molecule, or one with atoms that weren't kicked, is charged only its rise's share. The binding comes from the slab and the fragment calculated apart, each neutral and as it stands. Kicks are tried until one that takes it off and one that doesn't lie within 6%. That assumes that a stronger kick never does less, which can fail where the atom runs into others or can take them with it. Where that seemed likely, a weaker kick was tried too.", "limits": "This is one site and one direction, and counts only the first flight. What leaves is taken to be neutral, and the electrons stay in their lowest state that was found. Their total spin is free to change, which a real flight may be too quick for, and would then cost more. There are no vibrations, which would spread the threshold, and no spin–orbit coupling, which would lower it for a heavy open-shell atom. It isn't the ion energy at which sputtering begins, since an ion passes on only part of its energy, and that has to be turned outwards.", "check_against_measurements": "Three thresholds in r²SCAN were checked against electron-beam damage. A threshold's largest part is the energy to free an atom, which was checked by 24 elements' cohesive energies, without zero-point or spin–orbit terms. In r²SCAN those are a mean of 0.36 eV (6%) off, and the differences between elements 0.51 eV (25%), of which 94% have the right sign. Those differences miss the mark of 20% that was set beforehand. The three thresholds meet theirs, which counts as a pass for a compound's bare sheet, though only one of them is such a sheet.", "slab": "W₁₆S₃₂, over 139 Å². The sheet has the bulk crystal's lattice, and hangs free. Its lattice is r²SCAN+rVV10's, from our DFT code. Its free atoms were relaxed in r²SCAN in VASP, to a largest force of 0.02 eV/Å.", "threshold_in_r²SCAN": {"eV": 10.4, "between_eV": [10.16, 10.59], "found": "as the middle of those two kicks, to within 2.1%", "the_S_leaves_just_above_it_as": "S", "ratio_to_the_frozen_removal_energy": 1.65}, "the_kicked_atoms": {"about": "In r²SCAN, before the kick. Bonds are judged by distance, up to 1.25 times the covalent radii's sum, but none is counted between a compound's cations, and only one for an H on a non-metal. Bader's charges scatter by about 0.1 e between like atoms.", "kicked_mass_Da": 32.1, "depth_of_the_S_under_the_highest_atom_Å": 0.0, "bonds_to_the_rest_Å": {"S–W": [2.4, 2.4, 2.4]}, "in_the_way": "Going straight, a kicked S would pass 2.16 Å from S 33. They're 3.17 Å apart at rest, and their covalent radii sum to 2.10.", "Bader_charges_e": {"the_kicked_S": -0.63, "mean_of_the_atoms_that_hold_it": {"W": 1.25}}, "the_slab's_gap_on_these_k_points_eV": 2.55}, "frozen_removal_energy": {"about": "The energy to take the kicked atoms far away with every atom frozen, theirs and the slab's, as single points on the r²SCAN structure. The slab and the free atoms are each neutral, and each the lowest that a few starting spins led to. The other methods start from r²SCAN's electronic states, and only rVV10 has long-range dispersion. Nothing relaxes, so it's more than a desorption energy.", "eV": {"r²SCAN": 6.27, "r²SCAN+rVV10": 6.49, "PBEsol": 6.84, "RPBE": 5.58, "HSE06": 6.37}, "the_methods": "agree that it costs energy", "spread_eV": 1.27, "spread_%_of_r²SCAN's": 20.2, "moments_in_r²SCAN_μB": {"free S": 2, "the slab that is left": 0.0}}, "trials_in_r²SCAN": [{"kick_eV": 8.631, "outcome": "the S turned back", "after_fs": 124, "steps_calculated": 67, "highest_rise_Å": 2.39, "gained_by_changes_of_spin_state_eV": 0.07, "drift_of_the_total_energy_%_of_the_kick": -0.2}, {"kick_eV": 9.341, "outcome": "the S turned back", "after_fs": 113, "steps_calculated": 67, "highest_rise_Å": 2.45, "gained_by_changes_of_spin_state_eV": 0.06, "drift_of_the_total_energy_%_of_the_kick": -0.2}, {"kick_eV": 10.16, "outcome": "the S turned back", "after_fs": 105, "steps_calculated": 68, "highest_rise_Å": 2.55, "gained_by_changes_of_spin_state_eV": 0.08, "drift_of_the_total_energy_%_of_the_kick": -0.2}, {"kick_eV": 10.59, "outcome": "S leaves", "after_fs": 113, "steps_calculated": 69, "highest_rise_Å": 3.61, "kinetic_energy_along_the_normal_eV": 0.94, "spare_eV": 0.78, "drift_of_the_total_energy_%_of_the_kick": 0.0}, {"kick_eV": 11.04, "outcome": "S leaves", "after_fs": 105, "steps_calculated": 72, "highest_rise_Å": 3.62, "kinetic_energy_along_the_normal_eV": 1.18, "binding_that_remains_eV": 0.07, "spare_eV": 1.11, "gained_by_changes_of_spin_state_eV": 0.26, "drift_of_the_total_energy_%_of_the_kick": 0.0}, {"kick_eV": 14.13, "outcome": "S leaves", "after_fs": 79, "steps_calculated": 72, "highest_rise_Å": 3.67, "kinetic_energy_along_the_normal_eV": 2.96, "binding_that_remains_eV": 0.07, "spare_eV": 2.88, "gained_by_changes_of_spin_state_eV": 0.33, "drift_of_the_total_energy_%_of_the_kick": 0.1}], "least_energy_of_a_particle_that_could_give_the_kick": {"about": "By the kinematics of one elastic head-on collision, from the r²SCAN threshold. They hold only for one direct hit from behind the atom, as by an electron that has crossed a thin foil, and aren't thresholds for a plasma's ions.", "an_ion_eV": {"He": 26.3, "Ne": 10.9, "Ar": 10.5, "Kr": 13.0, "Xe": 16.4}, "an_electron_keV": 134.0}, "tests_of_the_method": {"The frozen removal energy in r²SCAN on a shifted 2×2 mesh": {"eV": 6.19, "difference_eV": -0.08, "difference_%": -1.3}, "The whole search in PBEsol, on the slab relaxed in it at the same lattice": {"eV": 12.95, "difference_eV": 2.57, "difference_%": 24.8, "between_eV": [12.6, 13.29]}, "The whole search in RPBE, on the slab relaxed in it at the same lattice": {"eV": 10.36, "difference_eV": -0.02, "difference_%": -0.2, "between_eV": [10.08, 10.63], "note": "The kicks that were tried don't resolve this difference."}}, "structure": {"about": "In Å, with atoms counted from 0.", "cell": [[12.682, 0.0, 0.0], [-6.341, 10.983, 0.0], [0.0, 0.0, 17.1]], "symbols": ["S", "S", "S", "S", "S", "S", "S", "S", "S", "S", "S", "S", "S", "S", "S", "S", "W", "W", "W", "W", "W", "W", "W", "W", "W", "W", "W", "W", "W", "W", "W", "W", "S", "S", "S", "S", "S", "S", "S", "S", "S", "S", "S", "S", "S", "S", "S", "S"], "positions": [[1.586, 0.916, 2.009], [0.001, 3.664, 2.012], [-1.583, 6.409, 2.014], [-3.168, 9.154, 2.012], [4.759, 0.917, 2.012], [3.172, 3.664, 2.012], [1.587, 6.409, 2.014], [0.003, 9.155, 2.014], [7.929, 0.917, 2.014], [6.344, 3.663, 2.014], [4.758, 6.409, 2.014], [3.172, 9.154, 2.014], [11.097, 0.916, 2.012], [9.513, 3.663, 2.014], [7.929, 6.408, 2.014], [6.342, 9.153, 2.012], [0.002, 1.832, 3.568], [-1.584, 4.579, 3.571], [-3.169, 7.325, 3.571], [-4.754, 10.07, 3.568], [3.171, 1.832, 3.567], [1.587, 4.578, 3.57], [0.002, 7.324, 3.571], [-1.583, 10.07, 3.57], [6.343, 1.833, 3.57], [4.758, 4.578, 3.571], [3.172, 7.324, 3.571], [1.587, 10.07, 3.571], [9.514, 1.833, 3.571], [7.928, 4.578, 3.572], [6.343, 7.324, 3.571], [4.758, 10.07, 3.57], [1.586, 0.917, 5.124], [0.002, 3.661, 5.126], [-1.583, 6.409, 5.128], [-3.169, 9.156, 5.126], [4.756, 0.918, 5.126], [3.171, 3.661, 5.126], [1.587, 6.408, 5.128], [0.002, 9.155, 5.128], [7.928, 0.918, 5.128], [6.342, 3.663, 5.128], [4.758, 6.408, 5.128], [3.173, 9.155, 5.128], [11.1, 0.917, 5.126], [9.514, 3.663, 5.128], [7.929, 6.409, 5.128], [6.344, 9.155, 5.126]], "held_atoms": [], "kicked_atoms": [32], "direction_of_the_kick": [-0.169, 0.747, 0.643], "moves_of_over_0.2_Å_by_the_end_of_the_trial_at_10.59_eV": {"S 32": [-1.81, 4.24, 3.61], "S 33": [0.15, -0.1, 0.1]}}, "run_times": ["r²SCAN relaxation in VASP (48 atoms): 266 s on 16 vCPUs (Intel Xeon).", "single point in VASP (r²SCAN), 7 runs (47 to 48 atoms): 64 to 501 s each on 16 vCPUs (AMD EPYC, Intel Xeon).", "single points of a free atom or molecule in VASP, in several spin states (r²SCAN) (1 atoms): 117 s on 16 vCPUs (AMD EPYC).", "a leg of a r²SCAN trajectory in VASP, 13 runs (48 atoms): 640 to 5,071 s each on 16 vCPUs (AMD EPYC, Intel Xeon).", "PBEsol relaxation in VASP (48 atoms): 93 s on 16 vCPUs (AMD EPYC).", "a leg of a PBEsol trajectory in VASP, 4 runs (48 atoms): 2,212 to 4,529 s each on 16 vCPUs (AMD EPYC).", "single point in VASP (PBEsol) (47 atoms): 103 s on 16 vCPUs (Intel Xeon).", "single points of a free atom or molecule in VASP, in several spin states (PBEsol) (1 atoms): 16 s on 16 vCPUs (AMD EPYC).", "RPBE relaxation in VASP (48 atoms): 147 s on 16 vCPUs (AMD EPYC).", "a leg of a RPBE trajectory in VASP, 3 runs (48 atoms): 2,015 to 4,525 s each on 16 vCPUs (AMD EPYC).", "single point in VASP (RPBE) (47 atoms): 93 s on 16 vCPUs (Intel Xeon).", "single points of a free atom or molecule in VASP, in several spin states (RPBE) (1 atoms): 19 s on 16 vCPUs (AMD EPYC).", "single points in VASP (r²SCAN, r²SCAN+rVV10, PBEsol, RPBE), 2 runs (47 to 48 atoms): 83 to 130 s each on 16 vCPUs (AMD EPYC, Intel Xeon).", "single points of a free atom or molecule in VASP, in several spin states (r²SCAN, r²SCAN+rVV10, PBEsol, RPBE) (1 atoms): 101 s on 16 vCPUs (AMD EPYC).", "r²SCAN single point in VASP, with Bader's charges by critic2 (48 atoms): 97 s on 16 vCPUs (AMD EPYC).", "single points in VASP (r²SCAN, HSE06), 2 runs (47 to 48 atoms): 224 to 231 s each on 16 vCPUs (AMD EPYC, Intel Xeon).", "single points of a free atom or molecule in VASP, in several spin states (r²SCAN, HSE06) (1 atoms): 87 s on 16 vCPUs (AMD EPYC)."]}